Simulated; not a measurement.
{"formula": "Cs2MnCl4F2", "space_group": "I4/mmm", "property": "band gap and magnetic moments under pressure", "method": {"name": "r²SCAN+U+rVV10 (U = 1.7 eV on Mn), from cells of slightly less and more volume with the shape and atoms relaxed, at 0 K", "program": "dft", "known_error": "In our tests of r²SCAN on nine mostly stiff crystals without moments, the gap's dE/d ln V was on average 1.0 eV from the measured one and its dE/dP 7 meV per GPa, though a soft crystal's error per GPa can be many times that, and those tests say nothing of a magnet's slopes."}, "notes": ["The remaining notes are on the crystal's structure and ground state.", "In our tests on five chlorides and bromides, the gap in r²SCAN with a U was up to 1.5 eV too narrow. We have tested no fluoride, whose gap may be several eV too narrow.", "r²SCAN+U+rVV10 can choose the wrong magnetic order, or give one to a crystal that really has none."], "caution": "Some of these results are doubtful; see the notes after them.", "values": {"gap_slope_with_pressure_meV_per_GPa": -78.6, "gap_slope_with_log_volume_eV": 1.23, "least_direct_gap_slope_with_log_volume_eV": 1.23, "log_moment_slope_with_log_volume": 0.09, "hydrostatic_bulk_modulus_GPa": 15.7}, "structure": {"cell": {"a": 6.778, "c": 10.309}, "sites": [["Cs", "4d", 0, 0.5, 0.25], ["Mn", "2a", 0, 0, 0], ["Cl", "8h", 0.2393, 0.2393, 0], ["F", "4e", 0, 0, 0.1757]], "relaxed_in": "r²SCAN+U+rVV10 (U = 1.7 eV on Mn)", "starting_structure": "a calculated one, made by putting other elements into a structure from the Materials Project or the Crystallography Open Database and relaxing it with the learned potential PET-OMat"}, "ground_state": {"method": "r²SCAN+U+rVV10", "program": "dft", "energy_above_hull_meV_per_atom": 31, "band_gap_eV": 1.25, "magnetic_order": "antiferromagnetic"}, "notes_on_the_results": {"notes": ["With 2% less and more volume (steps of 0.02 in ln V), and the shape and atoms relaxed, in the same magnetic order, the pressure changes by +0.33 and −0.29 GPa, which is a bulk modulus of 15.7 GPa. Each 1% of volume changes a by 0.41% and c by 0.18%.", "The r²SCAN+U+rVV10 gap changes by −25 meV when squeezed and by +24 meV when stretched, so dE/d ln V is 1.23 eV and dE/dP is −78.6 meV per GPa.", "The gap stays direct, so the least direct gap has nearly the same slope.", "The integral of the spin density's size, which is 0.43 μB per atom, changes by −0.18% when squeezed and by +0.16% when stretched, so d ln m/d ln V is 0.09.", "Its elastic constants didn't settle whether the structure is mechanically stable, and these results are for it with its symmetry kept.", "The remaining notes are on the crystal's structure and ground state.", "The crystal's relaxation began in space group Fmmm with 9 atoms in the primitive cell, and ended within 0.03 Å of the higher symmetry of space group I4/mmm."]}, "run_times": {"this_property": ["r²SCAN+U+rVV10 relaxation in a fixed cell, 8 runs (18 atoms, 96 k-points, spin-polarised): from 14 s (1 step) to 33 s (3 steps) on 16 vCPUs (Intel Xeon), summing to 3.4 min.", "r²SCAN+U+rVV10 single point with band energies, 3 runs (18 atoms, 96 k-points, bands at 26 k-points, spin-polarised): 26 to 28 s each on 16 vCPUs (Intel Xeon), summing to 81 s.", "Together these used 76 vCPU-minutes."]}}